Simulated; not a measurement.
{"subject": "Diffusion of one Mn adatom on Si(111), with one Cl on each top Si atom", "series": ["Adatoms on Si(111), with one Cl on each top Si atom, in which the adatom changes"], "substrate": "The cell has Cl₉H₉Si₅₄ and one adatom, in 11.53 × 11.53 Å at 120°, and is 26.1 Å high. The slab was cut from the bulk crystal, with 3 bilayers and an H-capped back. The lowest bilayer and its H are held. Its lattice constants are r²SCAN+rVV10's. The clean slab was relaxed in each semilocal method, also from one random shake, which found nothing lower by over 0.02 eV.", "method": {"r²SCAN+rVV10": "Plane-wave PAW in the DFT code, with a cutoff of 510 eV (the middle of a smooth one), 2 × 2 k-points centred on Γ, Gaussian smearing of 0.01 eV extrapolated to zero, and a dipole correction. Spin is collinear, with a free moment. Each site and saddle is converged to 0.03 eV/Å on DFT's own forces, and each saddle's DFT curvature along its path is negative or nearly zero, unless a doubt says otherwise. Forces had an SCF tolerance of 1e-6 eV an atom, which is looser than the default. Each energy had the default, and the program's search for lower electronic states.", "rev-vdW-DF2": "Converged in the same way in the same cell, with a cutoff of 510 eV. Its points began at r²SCAN+rVV10's, and it had no search of its own for other sites or paths.", "PBEsol": "Converged in the same way in the same cell, with a cutoff of 510 eV. Its points began at r²SCAN+rVV10's, and it had no search of its own for other sites or paths.", "HSE06+D3(BJ)": "Single points on r²SCAN+rVV10's structures, at 510 eV, with the search for lower electronic states. D3 has its published weights, under which its coefficients can jump along a path, so the barriers are HSE06's without it. Only each route's highest saddle was repeated.", "search": "The learned potential PET-OMat-S v1.0.0, corrected to this case's 22 r²SCAN+rVV10 points, proposed the structures. From 8 unlike places it found 2 sites and traced 2 paths between sites. Exchange with the surface's atoms isn't covered. Every energy here is DFT's, but which sites a saddle joins, and the stability of each point in other directions, rest on that corrected potential. Two uncorrected potentials also relaxed starts on and between the surface's caps. DFT tried 3 proposals of theirs, which gave no site under the lowest until then. Routes that stop at a minimum beneath the surface weren't sought.", "left_out": "The energies have no zero-point or thermal part, and no spin–orbit coupling. The cell is neutral, and the surface has no defects but those named."}, "known_errors": ["Against 87 measured barriers on flat faces, mostly of metals, r²SCAN+rVV10's median error is 26% (0.08 eV), more often too high than too low, which misses our mark of 20%. Between cases that share an adatom or a substrate and differ by over 0.1 eV, it has the right order in 169 of 186 pairs, with a mean error of 47% of the mean difference. The measurements have errors too, and those of different laboratories sometimes differ severalfold. Only 9 of them aren't on metals (Ge(001), Si(001), TiO2(110), graphene), and there the median error is 31% (0.09 eV), or 26% in PBEsol.", "Against 26 measured adsorption energies of metal atoms, nearly all on metals, r²SCAN+rVV10's median error is 26% (0.53 eV; always guessing the measured median gives 15%), and it binds too strongly in 21. That misses our mark of 10%.", "A harder search from other starts, begun on another potential, was made for 19 random cases of this sort (4 slower ones, on the less symmetric faces above all, had not ended, and may do worse). It changed 1 of 18 barriers by over 0.03 eV (+0.12 eV), and 3 more had a value in only one of the searches. Rearranged structures are only met by chance, and it met one over 0.1 eV below the usual search's lowest in 4 of those cases. In one its lowest site was 0.1 eV (3%) lower.", "Thicker or wider slabs of this sort weren't tried with an adatom."], "meanings": "An adsorption energy is from the clean slab and the free atom, and is negative where the atom binds. A barrier for hopping is the highest saddle on the lowest route that was found from the adatom's lowest site to a copy of it, less that site's energy. A structure counts as rearranged, and not as a site, if an atom of the slab has left its place, or if the adatom lies over 2 Å below where it would touch the slab from above (by covalent radii). The capping Cl isn't counted in that height, so a site may lie between the caps or under them. At a site no such Cl has come off the slab.", "doubts": ["Some of these results are doubtful; see the notes after them."], "energies_eV": {"adsorption energy": {"r²SCAN+rVV10": -1.515, "rev-vdW-DF2": -1.496, "PBEsol": -2.286, "HSE06+D3(BJ)": -1.122}, "adsorption energy in the rearranged structure": {"r²SCAN+rVV10": -3.065}}, "not_found": ["r²SCAN+rVV10 has no barrier for hopping in the easiest direction, as the paths that were tried lead down into a rearranged structure."], "agreement_between_methods": ["The adsorption energy spans 1.164 eV among these 4 methods, or 73% of their mean size.", "They agree on the sign of each energy that more than one of them gives."], "sites_and_saddles_in_r²SCAN+rVV10": {"lowest site": {"nearest_neighbours_A": "3 Cl at 2.36, 1 Si at 2.51", "height_over_the_clean_slab's_outermost_atom_A": -0.33, "most_displaced_atom_of_the_slab": "Si, by 0.19 Å", "adatom's_Hirshfeld_moment_muB": 4.12, "cell's_moment_muB": 4.0, "highest_filled_and_lowest_empty_level_at_the_sampled_k_points_from_the_vacuum_eV": {"HSE06+D3(BJ)": [-4.05, -3.91]}, "atoms_around_the_adatom_A": "Mn 0.00 0.00 0.00; Cl 2.03 -1.17 0.32; Cl -2.03 -1.17 0.32; Cl 0.00 2.34 0.32; Si 0.00 0.00 -2.51; Si 1.97 -1.14 -1.91; Si -1.97 -1.14 -1.91; Si 0.00 2.28 -1.91"}, "other site 1": {"energy_over_the_lowest_site_eV": 0.082, "nearest_neighbours_A": "2 Cl at 2.35, 1 Cl at 2.36", "height_over_the_clean_slab's_outermost_atom_A": -0.14, "most_displaced_atom_of_the_slab": "Si, by 0.15 Å", "adatom's_Hirshfeld_moment_muB": 4.18, "cell's_moment_muB": 5.0, "highest_filled_and_lowest_empty_level_at_the_sampled_k_points_from_the_vacuum_eV": {"r²SCAN+rVV10": [-4.08, -3.95]}, "atoms_around_the_adatom_A": "Mn 0.00 0.00 0.00; Cl -0.01 -2.34 0.16; Cl 2.02 1.20 0.15; Cl -2.03 1.19 0.15; Si -0.01 -2.19 -2.06; Si 1.91 1.13 -2.07; Si -1.93 1.13 -2.07; Si 1.93 -1.10 -2.73; Si -1.95 -1.10 -2.73; Si -0.01 2.26 -2.73"}, "rearranged structure": {"energy_over_the_lowest_site_eV": -1.551, "nearest_neighbours_A": "1 Cl at 2.18, 1 Si at 2.53", "height_over_the_clean_slab's_outermost_atom_A": 0.37, "most_displaced_atom_of_the_slab": "Cl, by 2.62 Å, with its neighbours 1 Mn at 2.18 Å", "adatom's_Bader_charge_e": 1.19, "adatom's_Hirshfeld_moment_muB": 4.59, "cell's_moment_muB": 5.0, "highest_filled_and_lowest_empty_level_at_the_sampled_k_points_from_the_vacuum_eV": {"r²SCAN+rVV10": [-6.43, -5.22]}, "atoms_around_the_adatom_A": "Mn 0.00 0.00 0.00; Cl -0.38 -0.22 2.14; Si -1.01 -0.59 -2.25; Cl 0.78 2.52 -0.39; Cl 2.57 -0.58 -0.39; Si 0.81 0.47 -3.29; Si 0.87 2.68 -2.52; Si 2.76 -0.59 -2.52; Cl -2.92 2.69 -0.36; Cl 0.87 -3.87 -0.36"}}, "clean_surface": {"band_edges_on_a_Γ_centred_3x3_mesh_from_the_vacuum_eV": {"r²SCAN+rVV10": [-5.93, -4.74], "HSE06+D3(BJ)": [-6.26, -4.64]}, "the_same_at_the_k_points_of_the_adatom's_runs,_which_can_miss_the_edges": {"r²SCAN+rVV10": [-5.93, -4.74], "HSE06+D3(BJ)": [-6.26, -4.64]}}, "free_atom": {"moment_muB": {"r²SCAN+rVV10": 5.0, "rev-vdW-DF2": 5.0, "PBEsol": 5.0, "HSE06+D3(BJ)": 5.0}}, "notes_on_the_results": {"doubts": ["The search met a structure in which the atom has gone beneath the surface, or displaced or reacted with its atoms, and which is 1.55 eV lower in r²SCAN+rVV10. So any barriers are those of a metastable adatom, and the barrier to that structure, which wasn't calculated, may be lower.", "In r²SCAN+rVV10 the lowest site has partly filled or nearly touching levels, so the energy and moment there may depend on the cell and the k-mesh, and no polaron was sought.", "For the lowest site, the program warned in HSE06+D3(BJ) that the gap may close between the k-points."]}, "run_times": ["r²SCAN+rVV10 relaxation of a clean slab (72 atoms): 63 s on 16 vCPUs (AMD EPYC).", "search for sites and paths on the learned potential PET-OMat-S v1.0.0 (73 atoms): 113 s on 8 vCPUs (AMD EPYC).", "r²SCAN+rVV10 single points that steer the search in the DFT code, 6 runs (73 atoms): 65 to 398 s each on 16 vCPUs (AMD EPYC, Intel Xeon).", "search for sites and paths on the learned potential PET-OMat-S v1.0.0, corrected to the DFT points so far, 4 runs (73 atoms): 193 to 802 s each on 8 vCPUs (AMD EPYC).", "r²SCAN+rVV10 points that settle a minimum, and its search for lower states, in the DFT code, 5 runs (73 atoms): 183 to 459 s each on 16 vCPUs (AMD EPYC, Intel Xeon).", "r²SCAN+rVV10 points that settle a saddle, and its search for lower states, in the DFT code (73 atoms): 297 s on 16 vCPUs (Intel Xeon).", "search for sites between the caps, on the learned potential PET-OMat-S v1.0.0 (73 atoms): 59 s on 16 vCPUs (AMD EPYC).", "search for sites between the caps, on the learned potential PET-MAD-S v1.6.0 (73 atoms): 87 s on 16 vCPUs (AMD EPYC).", "r²SCAN+rVV10 single point of a clean slab, with the search for lower states, in the DFT code (72 atoms): 93 s on 16 vCPUs (AMD EPYC).", "r²SCAN+rVV10 states of a free atom in the DFT code (1 atoms): 39 s on 8 vCPUs (AMD EPYC).", "r²SCAN+rVV10 single point of a clean slab, for its band edges, in the DFT code (72 atoms): 9 s on one H200.", "rev-vdW-DF2 relaxation of a clean slab, 2 runs (72 atoms): 29 to 135 s each on 16 vCPUs (AMD EPYC).", "rev-vdW-DF2 single point of a clean slab, with the search for lower states, in the DFT code (72 atoms): 70 s on 16 vCPUs (AMD EPYC).", "rev-vdW-DF2 states of a free atom in the DFT code (1 atoms): 78 s on 8 vCPUs (Intel Xeon).", "rev-vdW-DF2 points that settle a minimum, and its search for lower states, in the DFT code (73 atoms): 296 s on 16 vCPUs (Intel Xeon).", "PBEsol relaxation of a clean slab, 2 runs (72 atoms): 15 to 85 s each on 16 vCPUs (AMD EPYC).", "PBEsol single point of a clean slab, with the search for lower states, in the DFT code (72 atoms): 77 s on 16 vCPUs (AMD EPYC).", "PBEsol states of a free atom in the DFT code (1 atoms): 24 s on 8 vCPUs (Intel Xeon).", "PBEsol points that settle a minimum, and its search for lower states, in the DFT code (73 atoms): 144 s on 16 vCPUs (AMD EPYC).", "HSE06+D3(BJ) single point of a clean slab, with the search for lower states, in the DFT code (72 atoms): 25 s on one H200.", "HSE06+D3(BJ) states of a free atom in the DFT code (1 atoms): 58 s on 8 vCPUs (Intel Xeon).", "HSE06+D3(BJ) single point of a clean slab, for its band edges, in the DFT code (72 atoms): 11 s on one H200.", "HSE06+D3(BJ) single points, with the search for lower states, in the DFT code (73 atoms): 37 s on one H100."]}